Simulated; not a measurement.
{"material": "amorphous Sb₂₅Si₂₀Te₅₅", "family": "chalcogenide glasses", "design": {"Ge": 0, "As": 0, "Sb": 25, "Si": 20, "Ga": 0, "chalcogens": {"Te": 100}}, "nominal_atomic_percent": {"Sb": 25, "Si": 20, "Te": 55.0}, "method": "One small cell of this glass, which a learned potential quenched from the melt. r²SCAN-D3 in the DFT code relaxed the atoms without spin, in a cell whose volume the potential had set, and HSE06 was run on the result. A gap lies between a cell's highest filled and lowest empty levels at Γ. The gap without tail states leaves about four orbitals per hundred atoms out of each band. The formation energy is from the elements' crystals, with no correction. The quench is many orders of magnitude faster than any real melt's, and the glass has no hydrogen or pores, so a deposited film may be denser or lighter. This composition may crystallise or unmix when it is really melted. In tests r²SCAN-D3 lowered the potential's resting cells by 20 to 75 meV/atom, so the potential's structures are approximate. No glass with Sb and without Ge was compared with measurements. In such selenides this potential has given Sb four Se at 2.72 Å, where measured Ge–Ga–Sb–Se glasses have three at 2.58 Å, so this network may be its artefact.", "check_against_measurements": "None of these values has been checked against measurements.", "atoms_in_the_cell": {"Sb": 20, "Si": 16, "Te": 44}, "shows_crystalline_order": false, "formation_energy_ev_per_atom": 0.016, "r2scan_gap_ev": 0.563, "r2scan_gap_without_tail_states_ev": 1.209, "hse06_gap_ev": 0.752, "hse06_gap_without_tail_states_ev": 1.526, "relaxation": {"converged": true, "steps": 19, "energy_change_ev": -1.549, "largest_force_left_ev_per_angstrom": 0.038}, "structure_from_the_learned_potential": {"cubic_cell_side_angstrom": 14.103, "positions_angstrom": {"Sb": [[13.381, 4.521, 5.383], [2.563, 3.297, 12.592], [9.196, 0.768, 8.392], [9.53, 8.602, 1.432], [8.138, 5.587, 5.947], [6.768, 11.769, 0.183], [5.156, 1.673, 8.31], [3.327, 8.465, 8.998], [3.757, 7.41, 4.611], [5.267, 13.385, 6.66], [9.451, 13.959, 1.646], [5.22, 6.948, 0.67], [3.741, 9.118, 1.946], [3.644, 5.208, 6.718], [2.234, 1.401, 8.524], [13.788, 0.274, 5.147], [8.201, 5.981, 10.924], [13.692, 7.33, 10.8], [7.648, 1.747, 3.47], [4.648, 10.181, 12.951]], "Si": [[12.621, 13.185, 9.089], [13.937, 12.735, 7.187], [13.112, 9.607, 1.488], [13.697, 1.364, 11.795], [13.827, 11.711, 2.347], [3.822, 12.543, 3.022], [11.05, 6.29, 8.563], [3.239, 13.293, 0.906], [4.763, 5.575, 10.763], [0.994, 6.288, 2.517], [8.08, 0.147, 10.716], [13.599, 13.646, 0.979], [12.631, 13.673, 12.915], [8.306, 5.191, 2.254], [12.457, 12.259, 4.162], [10.266, 13.719, 13.203]], "Te": [[10.042, 11.898, 3.517], [4.659, 10.661, 10.173], [2.118, 11.58, 13.578], [8.908, 12.045, 11.776], [5.431, 0.182, 0.203], [1.566, 1.016, 1.359], [1.806, 3.276, 5.669], [4.247, 0.551, 4.349], [3.225, 5.113, 2.255], [11.821, 8.362, 3.254], [7.251, 8.487, 13.164], [3.456, 7.006, 12.436], [5.805, 10.899, 2.983], [13.039, 10.652, 6.051], [9.433, 4.355, 8.892], [9.869, 5.964, 0.444], [0.907, 7.473, 4.767], [11.841, 2.042, 6.001], [9.175, 1.755, 12.378], [11.874, 1.211, 1.927], [0.802, 8.01, 0.592], [7.232, 7.098, 3.539], [13.419, 4.424, 2.505], [5.716, 3.66, 5.655], [6.662, 3.509, 1.407], [0.615, 9.401, 9.217], [6.189, 6.738, 9.014], [13.434, 5.454, 8.668], [10.515, 7.335, 6.348], [10.413, 12.334, 8.266], [5.559, 0.178, 10.696], [9.607, 3.853, 4.06], [2.187, 12.629, 7.992], [3.893, 9.613, 6.471], [11.387, 9.994, 13.803], [2.088, 0.686, 11.429], [10.986, 8.079, 10.366], [1.769, 11.338, 3.89], [13.867, 3.643, 12.83], [6.376, 4.018, 11.876], [12.606, 1.584, 9.512], [2.661, 4.418, 9.916], [7.962, 13.899, 5.979], [13.22, 11.896, 11.198]]}}, "structure_relaxed_by_dft": {"cubic_cell_side_angstrom": 14.103, "positions_angstrom": {"Sb": [[13.443, 4.478, 5.317], [2.37, 3.845, 12.544], [9.333, 0.686, 8.391], [9.56, 8.629, 1.408], [7.843, 5.687, 6.393], [6.862, 11.84, 14.045], [5.12, 1.736, 8.219], [3.484, 8.523, 8.918], [3.626, 7.346, 4.653], [5.12, 13.413, 6.672], [9.415, 13.912, 1.54], [5.146, 6.869, 0.874], [3.498, 8.997, 2.052], [3.706, 5.3, 6.765], [2.185, 1.528, 8.622], [13.7, 0.176, 5.053], [8.201, 6.049, 11.663], [13.86, 7.142, 10.535], [7.903, 2.014, 4.009], [4.938, 10.042, 12.589]], "Si": [[12.65, 13.122, 9.157], [13.838, 12.76, 7.167], [13.036, 9.486, 1.546], [13.676, 1.442, 11.845], [13.831, 11.584, 2.347], [3.767, 12.507, 3.016], [10.899, 6.349, 8.442], [3.256, 13.17, 0.869], [4.753, 5.695, 10.878], [0.942, 6.163, 2.406], [8.076, 0.299, 10.711], [13.623, 13.518, 0.937], [12.742, 13.596, 12.854], [8.294, 5.259, 2.393], [12.359, 12.175, 4.103], [10.367, 13.617, 13.182]], "Te": [[9.934, 11.835, 3.388], [4.696, 10.914, 9.942], [2.355, 11.215, 13.74], [8.802, 12.126, 11.7], [5.433, 0.155, 0.164], [1.556, 0.935, 1.19], [2.023, 3.42, 5.581], [4.621, 0.492, 4.134], [3.2, 5.015, 2.094], [11.777, 8.342, 3.376], [7.505, 8.45, 13.014], [3.318, 7.038, 12.502], [5.588, 10.745, 2.825], [12.921, 10.629, 6.069], [9.312, 4.369, 8.514], [9.914, 5.901, 0.548], [0.792, 7.45, 4.6], [11.887, 2.076, 5.916], [9.287, 1.746, 12.464], [11.872, 1.171, 1.739], [0.464, 7.74, 0.459], [7.085, 7.237, 3.325], [13.445, 4.227, 2.478], [5.859, 3.498, 5.5], [6.958, 3.332, 1.593], [0.702, 9.155, 8.787], [6.383, 6.947, 9.465], [13.186, 5.237, 8.57], [10.038, 7.736, 6.591], [10.398, 12.222, 8.519], [5.579, 0.224, 10.648], [9.601, 4.379, 4.436], [2.134, 12.81, 7.95], [4.318, 9.474, 6.381], [11.418, 9.976, 13.768], [2.094, 0.999, 11.536], [11.1, 7.903, 10.436], [1.701, 11.434, 4.017], [13.635, 3.852, 12.693], [6.145, 4.109, 12.236], [12.648, 1.531, 9.538], [2.694, 4.655, 9.74], [7.921, 13.584, 6.262], [13.667, 11.932, 11.174]]}}, "run_times": ["a learned potential's quench at 0.5 K/ps in LAMMPS, 4 melts to a run, 4 runs (400 atoms): 4,942 to 5,153 s each on 4 vCPUs (AMD EPYC).", "a learned potential's quench of 6 small cells in LAMMPS (80 atoms): 178 s on 4 vCPUs (AMD EPYC).", "r²SCAN-D3 relaxation, 6 runs (80 atoms): 146 to 1,017 s each on 16 vCPUs (Intel Xeon).", "r²SCAN-D3 single point, 6 runs (80 atoms): 12 to 20 s each on 16 vCPUs (Intel Xeon).", "HSE06 single point, 6 runs (80 atoms): 39 to 72 s each on 16 vCPUs (Intel Xeon)."]}